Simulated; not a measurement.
{"formula": "Fe3AlSi2", "space_group": "P4/mmm", "property": "surface energy and work function", "of": {"face": "(1 0 0)", "termination": "half a plane of AlSi2, with 3 Fe at 1.38 Å beneath it as cut"}, "method": {"name": "r²SCAN on a slab", "program": "dft", "known_error": "In our r²SCAN tests, work functions were 0.2 eV too low on average and up to 0.7 (37 faces of 16 crystals), and five elements' mean surface energies within 21% of measurement; compounds' are untested."}, "notes": ["The slab has no spin, so any moment that Fe would take up at the face is left out.", "The surface stress is rough: in our test on one face of a metal, it went from 0.8 to 1.9 N/m with the mesh and the thickness.", "The cut leaves half of one plane on each side, and a face that ends in a whole plane can have very different values.", "The cut breaks 34.9 Fe–Si (2.33 to 2.39 Å), 17.4 Fe–Al (2.46 Å), 13.1 Fe–Fe (2.76 Å) and 8.7 Al–Al (2.76 Å) bonds per nm², for the two new faces together.", "The slab is bare and stoichiometric. A learned potential (PET-OMat) chose its cut and starting positions, from which r²SCAN relaxed it. A reconstruction may have been missed, and no other thickness was tried.", "The remaining notes are on the crystal's structure and ground state.", "r²SCAN puts the magnetic metals Cr, Fe and Co too low in energy beside many of their compounds, so one that has been made can seem unstable, most of all where that element is among its competing phases."], "values": {"surface_energy_J_per_m2": 3.12, "work_function_eV": 4.49, "tensile_surface_stress_averaged_over_directions_N_per_m": 2.5, "outer_atoms_move_out_from_slab_middle_A": {"Al": -0.13, "Si": -0.26}}, "structure": {"cell": {"a": 2.758, "c": 8.311}, "sites": [["Fe", "1a", 0, 0, 0], ["Fe", "2g", 0, 0, 0.32], ["Al", "1d", 0.5, 0.5, 0.5], ["Si", "2h", 0.5, 0.5, 0.1671]], "relaxed_in": "r²SCAN", "starting_structure": "a calculated one from the Open Quantum Materials Database", "slab": {"atoms": 60, "thickness_A": 13.8, "surface_cell": {"a": 5.52, "b": 8.76, "gamma": 71.6}}}, "ground_state": {"method": "r²SCAN", "program": "dft", "energy_above_hull_meV_per_atom": 18, "magnetic_order": "none"}, "notes_on_the_results": {"notes": ["Another cut of this face gives 3.47 J/m², as the mean of its two sides.", "Another cut of this face gives 3.42 J/m²."]}, "run_times": {"this_property": ["The learned potential PET-OMat, first guess at the structure, which DFT may not use (6 atoms): 10 s on 4 vCPUs (AMD EPYC).", "The learned potential PET-OMat, screening and relaxations of candidate slabs, 4 runs (at most 112 atoms): from 27 s (1 face) to 5.3 min (14 faces) on 16 vCPUs, summing to 7.5 min.", "r²SCAN relaxation in a fixed cell, 6 runs (cell with vacuum): from 20 s (12 atoms, 196 k-points, 5 steps) to 2.1 min (60 atoms, 42 k-points, 8 steps) on 16 vCPUs, summing to 6.1 min.", "r²SCAN single point, 8 runs: from 9 s (12 atoms, 1,568 k-points) to 1.9 min (60 atoms, 80 k-points, cell with vacuum) on 16 vCPUs (AMD EPYC), summing to 6.7 min.", "r²SCAN single point, 3 runs: from 15 s (6 atoms, 3,200 k-points) to 30 s (12 atoms, 400 k-points, cell with vacuum) on 4 vCPUs (AMD EPYC), summing to 68 s.", "r²SCAN single point (6 atoms, 3,400 k-points): 41 s on 4 vCPUs (Intel Xeon 6975P-C).", "Together these used 5.5 vCPU-hours.", "These runs were for 6 cuts of its faces together."]}}